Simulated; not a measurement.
{"formula": "LiOH·H2O", "space_group": "C2/m", "property": "orbital make-up of the electronic states", "method": {"name": "r²SCAN+rVV10, with Löwdin's projections of the states", "program": "our DFT code", "known_error": "In our tests on 61 crystals, our DFT code and VASP agreed within 0.05 eV on a centre and 1 point on a share nine times in ten, but another choice of orbitals often changes a share by 10 to 60% of itself, and typically moves a centre by 0.1 eV, or by 0.3 for an early metal's d and 0.7 for a metal's p."}, "notes": ["Our DFT code projects the states on free atoms' orbitals, made orthogonal by Löwdin's method, and our own script averages over energy, so counts and shares are approximate.", "A shell's centre is the mean energy of the middle 80% of its filled states, over all its element's atoms, and its marks are the means around their 10% and 90% points. Its count includes its share of the bonds, so a formally empty shell has one too.", "What a shell has below the lowest energy that is counted, as in the 2s bands of N, O and F, is left out, so its count can be short.", "Energies are from the valence-band top, and states are counted down to −12 eV. A shell may have gaps between its marks, so its centre is a mean and needn't be a level. Weight in a distant band can pull a mark far out, and the centre too.", "The shares of the highest filled and the lowest empty state are means over any states that are degenerate with them. Those within 0.3 eV can differ, since a flatter band nearby can outweigh that state.", "The remaining notes are on the crystal's structure and ground state.", "The gap in r²SCAN+rVV10 is typically 20 to 30% too narrow, by our tests."], "caution": "Some of these results are doubtful; see the notes after them.", "values": {"filled_shells": {"O 2p": {"electrons_per_atom": 5.1, "centre_eV": -2.45, "lower_mark_eV": -6.3, "upper_mark_eV": -0.3}, "H 1s": {"electrons_per_atom": 0.4, "centre_eV": -5.65, "lower_mark_eV": -6.8, "upper_mark_eV": -3.4}}, "shares_within_0.3_eV_of_the_valence_band_top_percent": {"O 2p": 98, "the rest": 1}, "shares_within_0.3_eV_of_the_conduction_band_bottom_percent": {"H 1s": 21, "O 2p": 4, "the rest": 75}, "shares_of_the_highest_filled_state_percent": {"O 2p": 99, "the rest": 1}, "shares_of_the_lowest_empty_state_percent": {"H 1s": 20, "O 2p": 2, "the rest": 77}}, "structure": {"cell": {"a": 7.25, "b": 8.208, "c": 3.127, "beta": 109.18}, "sites": [["Li", "4g", 0, 0.1524, 0], ["O", "4h", 0, 0.2934, 0.5], ["O", "4i", 0.2158, 0, 0.0976], ["H", "4i", 0.2396, 0, 0.8108], ["H", "8j", 0.1127, 0.3686, 0.6457]], "relaxed_in": "r²SCAN+rVV10", "starting_structure": "a measured one from the Crystallography Open Database"}, "ground_state": {"method": "r²SCAN+rVV10", "program": "our DFT code", "energy_above_hull_meV_per_atom": 0, "magnetic_order": "none"}, "notes_on_the_results": {"notes": ["The rest of the states lies in shells that aren't named, such as most elements' outer s, or in no orbital, as between the atoms. At the conduction-band bottom it is so large that the named shells are a poor description. Most metals' empty p shells aren't projected on, so their neighbours' counts and shares take in part of that weight.", "The remaining notes are on the crystal's structure and ground state.", "Learned potentials relaxed some other structures of this formula and put them higher, and DFT didn't calculate them, so one may still be lower."]}, "run_times": {"this_property": ["Our DFT code, r²SCAN+rVV10 single point with density of states (12 atoms, 225 k-points, 2,299-point k-mesh for the density of states): 10 s on 16 vCPUs (AMD EPYC)."]}}